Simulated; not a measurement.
{"formula": "Ba2HgS5", "space_group": "Pnma", "property": "relaxed structure and ground state", "method": {"name": "r²SCAN0", "program": "dft", "in_general": "The crystal is relaxed with density functional theory in a plane-wave PAW code, using r²SCAN0, a hybrid of r²SCAN with a quarter of exact exchange, with spin. DFT starts from a learned potential's guess (PET-MAD or PET-OMat) where that lies near the starting structure, and from the starting structure too where the guess goes far. A few collinear magnetic orders are tried wherever a moment survives, and the relaxation keeps the starting symmetry unless such an order lowers it. All this is at 0 K, for perfectly ordered crystals, without zero-point energy, spin–orbit coupling, a Hubbard U or long-range dispersion forces. Here r²SCAN relaxes each crystal first and searches its magnetic orders. r²SCAN0 then relaxes it again on a coarser k-mesh, and its energy is corrected to the usual mesh by the change that r²SCAN shows between the two. In HSE06, where we tested it, that leaves an error of about 2 meV per atom in an insulator, and up to 20 in a metal. Where both functionals give a crystal no moments and a gap of over 0.15 eV, and r²SCAN shows that the coarser mesh displaces its structure, that is corrected in the same way.", "caveats": ["Here k is in the reciprocal axes of the conventional cell. r²SCAN0 is meant for wide gaps. In our tests, those that it put under 5 eV were 0.8 eV too wide on average."]}, "structure": {"cell": {"a": 12.206, "b": 8.712, "c": 8.42}, "sites": [["Ba", "8d", 0.1894, 0.0064, 0.1427], ["Hg", "4c", 0.4914, 0.25, 0.9882], ["S", "4c", 0.1761, 0.25, 0.4428], ["S", "4c", 0.3075, 0.25, 0.9094], ["S", "4c", 0.473, 0.25, 0.4318], ["S", "8d", 0.0673, 0.5543, 0.8069]], "relaxed_in": "r²SCAN0", "starting_structure": "a measured one from the Crystallography Open Database", "before_relaxation": {"space_group": "Pnma", "cell": {"a": 12.19, "b": 8.677, "c": 8.371}, "sites": [["Ba", "8d", 0.1895, 0.0067, 0.1435], ["Hg", "4c", 0.491, 0.25, 0.9878], ["S", "4c", 0.177, 0.25, 0.4436], ["S", "4c", 0.3062, 0.25, 0.9091], ["S", "4c", 0.4736, 0.25, 0.4327], ["S", "8d", 0.0674, 0.5513, 0.8046]]}}, "values": {"volume_Å3_per_atom": 27.98, "density_g_per_cm3": 4.71, "formation_energy_eV_per_atom": -1.437, "band_gap_eV": 3.6, "least_direct_gap_eV": 3.6, "magnetic_order": "none"}, "measured": ["Measured at an unlisted temperature: a = 12.190 Å, b = 8.677 Å and c = 8.371 Å (Islam et al., Inorganic Chemistry, 2014; COD 4338118). The relaxed volume is 1.1% larger. In the measured cell, the relaxed fractional coordinates put every atom within 0.04 Å of its measured place."], "notes_on_the_results": {"notes": ["Relaxed Ba₂HgS₅: space group Pnma, 32 atoms in the primitive cell, 27.98 Å³ per atom, 4.71 g/cm³", "Neighbours: Ba has 9 S at 3.17 to 3.48 Å. Hg has 4 S (1 at 2.33, 1 at 2.34 and 2 at 3.26 Å, the nearest two 178° apart) [HgS₄, with angles of 63, 90, 91 and 178°; 3 more S at 3.74 to 3.75 Å]. S1 has 1 Hg at 2.33 Å and 4 Ba (2 at 3.24 and 2 at 3.30 Å). S2 has 1 Hg at 2.34 Å and 4 Ba (2 at 3.17 and 2 at 3.23 Å). S3 has 2 S at 2.06 Å (111° apart) and 4 Ba (2 at 3.45 and 2 at 3.48 Å). S4 has 1 S at 2.06 Å, 3 Ba (1 at 3.19, 1 at 3.24 and 1 at 3.30 Å) and 1 Hg at 3.26 Å.", "Formation energy: −1.437 eV per atom, from bcc Ba (space group Im-3m), bcc Hg (space group Im-3m; r²SCAN0 puts this form 18 meV per atom lower than α-Hg) and orthorhombic S₈ (space group Fddd).", "Magnetism: no moments.", "r²SCAN had relaxed the crystal to 28.10 Å³ per atom.", "Band gap (r²SCAN0): 3.60 eV, direct, at a point near k = (0, 0, 0.42). On this structure r²SCAN's gap is 2.00 eV, and direct. Here k is in the reciprocal axes of the conventional cell. r²SCAN0 is meant for wide gaps. In our tests, those that it put under 5 eV were 0.8 eV too wide on average."]}, "run_times": {"this_calculation": ["The learned potential PET-MAD, first guess at the structure, which DFT may not use (32 atoms): 11 s on 4 vCPUs (AMD EPYC).", "r²SCAN single point, 3 runs (32 atoms): from 11 s to 19 s (both of those: 54 k-points) on 16 vCPUs (AMD EPYC), summing to 45 s.", "r²SCAN single point (32 atoms, 8 k-points): 26 s on 4 vCPUs (Intel Xeon).", "r²SCAN relaxation (32 atoms, 18 k-points, 6 steps): 34 s on 16 vCPUs (Intel Xeon).", "r²SCAN0 relaxation (32 atoms, 8 k-points, 6 steps): 1.9 min on 32 vCPUs (Intel Xeon).", "r²SCAN single point with band energies, 3 runs (32 atoms, 18 k-points): from 9 s (bands at 4 k-points) to 40 s (bands at 48 k-points) on 16 vCPUs, summing to 59 s.", "r²SCAN0 single point with band energies (32 atoms, 12 k-points, bands at 1 k-point): 33 s on 32 vCPUs (AMD EPYC).", "Together these used 2.0 vCPU-hours."]}}